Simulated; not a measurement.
{"film": "amorphous InGaZnO₄ of low density (5.53 g/cm³)", "defect": "two H in an oxygen vacancy", "method": "Plane-wave PAW DFT in VASP 6.6.1, with the potentials In_d, Ga_d_GW, Zn, O and H, at 450 eV, in a periodic amorphous cell of about 72 metal atoms, made self-consistent at the one k-point (¼, ¼, ¼). Each run begins with a rough one in PBEsol, which in a charged cell gives a BRMIX warning, as it starts from neutral atoms. Every run is a single point at a structure that r²SCAN relaxed in our DFT code, in a cell that a learned potential had quenched. A defect's structure is a minimum from a search about one site. It needn't be the lowest there, nor its charge the stable one. The cell has one defect for about 100 O, and a uniform background cancels any charge. Its O are matched to the perfect film's by the least movement, which also names any vacant site, and a distance from the defect is from the nearest of that site and its H. r²SCAN and LAK are meta-GGAs, and HSE06 is a screened hybrid. A quadrupole coupling, as NMR sees it, is C_Q = eQV_zz/h, where V_zz is the largest principal value in size of the electric field gradient at the nucleus, with the atoms at rest and no spin. η is that tensor's asymmetry, from 0 to 1, and near 1 the sign of C_Q means little. Q is 2.85783 for ²H, −25.58 for ¹⁷O, 772 for ¹¹⁵In, 107 for ⁷¹Ga and 122 for ⁶⁷Zn, in mb (Pyykkö, Mol. Phys. 116, 1328, 2018), the last good to 8%. The cores are frozen, so their polarisation is left out. The atoms described are any H, any hydroxyl's O, the nearest metal to any H on metal and, where electrons are trapped, the nearby metal or pair of metals whose spheres gain most s electrons in r²SCAN. Beside an H, those must also match the metals that hold the electrons in our DFT code. If that leaves no O or no metal, the most changed one is added, which is that within 4 Å whose 1s level the defect moves most, up or down. In, Ga and Zn count as bonded to O within 2.65, 2.35 and 2.5 Å, and to H within 2.45, 2.2 and 2.25, and H to O within 1.3.", "film's_making": "The film is modelled by 8 cubic, periodic and stoichiometric cells of 168 atoms, with no surface and no hydrogen of their own. A learned potential cooled each from a melt, at 10 K/ps from 1,900 to 700 K, in a swollen box that it then released, which left it less dense, with wider voids. r²SCAN relaxed the cells to zero pressure, though a cube keeps a shear stress of about 1 GPa, and aged them: it put a vacancy (neutral, and +2) or a proton at each O, or a hydride beside each metal atom, relaxed, undid that and relaxed again, and kept any form that was over 0.04 eV lower with no O–O or metal–metal bond. A wider search can still find lower ones. A sputtered or ALD film isn't made so, and its structure may differ.", "known_errors": "Against PySCF's r²SCAN with all electrons in 11 small molecules, the gradients at In, Ga and Zn were on average 10 to 12% too small with the usual potentials, and 2 to 4% with semicore ones, which free the next s and p shells. With either they were about 4% too small at O, and 3% too large at H. In four cells of amorphous InGaZnO₄, semicore potentials raised In's by 10%, Ga's by 9% and Zn's by 4%. No value here is corrected for that. In five defects' cells with the usual potentials, a cutoff of 600 eV or four k-points moved an element's in r²SCAN by under 1% on average. No larger cell was tried, and no second code has repeated a film.", "lab_check": "Against seven measured couplings of Zn, Ga and O in crystalline oxides and hydroxides, r²SCAN's median miss was 20%, which misses our bar of 15%, LAK's 20% and HSE06's 18%. r²SCAN's were 20 to 26% too small at three Ga, 43% at the one Zn, and up to 17% too large at three O. With semicore potentials, which we tried afterwards, its median miss was 18%. We found none at In or H, or in a film.", "series": "Quadrupole couplings: pairs of H in oxygen vacancies in amorphous InGaZnO₄ of low density (5.53 g/cm³)", "cell": {"name": "cell 8, site 85", "atoms_with_no_defect": "In24 Ga24 Zn24 O96", "side_Å": 13.19, "film's_density_g/cm³": 5.53}, "charge": "0", "hydrogen_is": "two H on metals", "metals_about_the_vacant_site_in_the_perfect_film": "In2Zn", "atoms_within_4_Å_of_the_defect_or_described_below,_by_their_numbers_in_this_cell,_xyz_in_Å": "the vacant site: 1.01 -0.50 -0.23; H 167: 0.00 0.00 0.00; H 168: 1.87 -1.23 -0.74; Zn 57: 3.08 -0.12 -0.30; In 21: 0.20 1.26 -1.16; In 15: 0.41 -2.42 -0.35; O 130: 2.37 1.68 -0.58; O 135: -1.52 -1.99 0.66; O 72: 2.04 -3.28 0.89; O 124: -1.27 2.20 1.00; O 127: -2.21 0.96 -1.43; O 153: 4.56 -0.44 -1.51; O 81: 0.98 -3.72 -1.98; O 136: -0.78 -0.06 2.83; O 152: 0.88 0.62 -3.02; O 149: -1.07 -1.90 -2.11; O 116: 3.68 -0.35 1.58; Ga 41: -2.22 -0.93 2.07; In 12: -2.77 -1.17 -1.02; Zn 69: 3.34 -2.27 1.92; Ga 44: -2.80 1.66 0.22; O 94: 3.93 -3.65 -1.60; Ga 30: 3.16 -4.36 -0.09; O 80: -3.35 0.00 0.91; Zn 63: 4.17 -0.65 -3.35; In 4: 2.61 -3.65 -3.29; O 110: -0.01 3.25 -1.55; Zn 61: -0.40 -0.66 -3.54; In 5: -0.44 2.10 3.06; O 115: 3.31 -2.02 -4.35; O 118: 1.99 -1.56 3.47; Zn 56: 2.30 3.14 0.84; Ga 28: 0.14 -1.43 3.73; O 162: 5.35 -2.45 0.82", "nuclei": [{"nucleus": "²H of atom 167", "is": "an H on metal", "neighbours_(and_how_many_O_each_metal_has)": "In at 1.72 Å (4 O); nearest O at 2.59 and 2.73 Å", "C_Q_MHz": {"r²SCAN": 0.062, "LAK": 0.065, "HSE06": 0.063}, "η": {"r²SCAN": 0.02, "LAK": 0.03, "HSE06": 0.02}}, {"nucleus": "²H of atom 168", "is": "an H on metal", "neighbours_(and_how_many_O_each_metal_has)": "Zn at 1.70 Å (3 O), In at 1.92 Å (5 O); nearest O at 2.62 and 2.91 Å", "C_Q_MHz": {"r²SCAN": 0.068, "LAK": 0.071, "HSE06": 0.071}, "η": {"r²SCAN": 0.05, "LAK": 0.04, "HSE06": 0.06}}, {"nucleus": "¹⁷O of atom 124", "is": "the most changed O within 4 Å", "neighbours_(and_how_many_O_each_metal_has)": "Ga at 1.80 Å (4 O), In at 2.09 Å (5 O), In at 2.23 Å (6 O)", "from_the_defect_Å": 2.73, "in_the_perfect_film": "Ga at 1.83 Å (4 O), In at 2.16 Å (5 O), In at 2.29 Å (6 O), In at 2.48 Å (6 O)", "moved_from_there_Å": 0.35, "in_the_perfect_film_in_r²SCAN": {"C_Q_MHz": -2.58, "η": 0.32}, "C_Q_MHz": {"r²SCAN": 4.09, "LAK": 3.76, "HSE06": 4.28}, "η": {"r²SCAN": 0.69, "LAK": 0.74, "HSE06": 0.67}}, {"nucleus": "¹¹⁵In of atom 21", "is": "the nearest metal to an H on metal", "neighbours": "O at 2.04, 2.09, 2.29 and 2.44 Å; H at 1.72 Å; nearest metal Zn at 3.12 Å", "from_the_defect_Å": 1.72, "in_the_perfect_film": "O at 2.07, 2.07, 2.11, 2.28, 2.39 and 2.48 Å; nearest metal Zn at 3.10 Å", "moved_from_there_Å": 0.08, "in_the_perfect_film_in_r²SCAN": {"C_Q_MHz": -311, "η": 0.58}, "C_Q_MHz": {"r²SCAN": -491, "LAK": -485, "HSE06": -513}, "η": {"r²SCAN": 0.54, "LAK": 0.55, "HSE06": 0.55}}, {"nucleus": "⁶⁷Zn of atom 57", "is": "the nearest metal to an H on metal", "neighbours": "O at 1.93, 1.95 and 1.98 Å; H at 1.70 Å; nearest metal Ga at 3.07 Å", "from_the_defect_Å": 1.7, "in_the_perfect_film": "O at 1.95, 1.96, 1.98 and 1.99 Å; nearest metal Zn at 3.07 Å", "moved_from_there_Å": 0.21, "in_the_perfect_film_in_r²SCAN": {"C_Q_MHz": -14.0, "η": 0.78}, "C_Q_MHz": {"r²SCAN": -6.4, "LAK": -6.3, "HSE06": -6.7}, "η": {"r²SCAN": 0.89, "LAK": 0.88, "HSE06": 0.88}}], "other_atoms_within_4_Å": {"columns": "the atom (and its neighbours), its distance from the defect in Å, C_Q in MHz in the perfect film in r²SCAN, the same here in r²SCAN, LAK and HSE06, and η here in r²SCAN", "rows": ["In 15 (5 O and 1 H, was 6 O) 1.92 -204 -125 -125 -130 0.67", "O 130 (InGaZn2) 2.59 -2.73 -2.69 -2.59 -2.78 0.93", "O 135 (In2Ga2) 2.59 2.56 -2.68 -2.55 -2.78 0.88", "O 72 (InGaZn) 2.62 4.43 4.08 3.89 4.19 0.36", "O 127 (In2Ga2) 2.80 1.69 -2.08 -1.94 -2.16 0.75", "O 153 (GaZn2) 2.91 5.61 5.11 4.71 5.27 0.55", "O 81 (In4) 2.92 2.14 1.91 1.83 1.97 0.74", "O 136 (InGa2) 2.93 5.82 5.60 5.16 5.85 0.07", "O 152 (In2Zn) 3.00 4.11 4.16 3.84 4.37 0.81", "O 149 (In3Zn) 3.04 -2.03 -1.51 -1.31 -1.74 0.23", "O 116 (InZn3) 3.07 3.05 -3.09 -2.85 -3.27 0.91", "Ga 41 (4 O) 3.17 19.0 19.4 19.2 20.0 0.32", "In 12 (6 O) 3.18 -155 -161 -158 -170 0.60", "Zn 69 (5 O) 3.21 -15.2 -16.4 -16.8 -17.0 0.50", "Ga 44 (4 O) 3.27 -23.4 -21.0 -21.1 -21.9 0.89", "O 94 (InGaZn) 3.29 5.33 5.32 4.98 5.49 0.34", "Ga 30 (4 O) 3.45 20.9 17.5 17.5 18.0 0.68", "O 80 (InGa2Zn) 3.48 -1.20 -1.40 -1.26 -1.49 0.86", "Zn 63 (4 O) 3.53 41.1 35.8 36.4 36.5 0.46", "In 4 (5 O) 3.59 46 -49 -49 53 0.92", "O 110 (In2Zn) 3.60 5.22 5.22 4.85 5.48 0.49", "Zn 61 (4 O) 3.60 -20.8 -20.5 -20.6 -21.3 0.47", "In 5 (6 O) 3.74 -188 -175 -174 -187 0.14", "O 115 (InGaZn) 3.97 5.34 5.41 4.88 5.67 0.59", "O 118 (InGa2Zn) 3.97 4.03 3.93 3.71 4.09 0.31", "Zn 56 (4 O) 3.98 22.9 24.3 24.6 24.5 0.45", "Ga 28 (4 O) 4.00 11.5 11.3 11.2 11.7 0.77", "O 162 (GaZn3) 4.00 2.81 2.82 2.60 2.93 0.88"]}, "run_times": ["r²SCAN ground state, with core levels and field gradients, in VASP, 2 runs (168 to 169 atoms): 908 to 925 s each on 16 vCPUs (AMD EPYC, Intel Xeon).", "LAK ground state, with core levels and field gradients, in VASP (169 atoms): 1,474 s on 16 vCPUs (AMD EPYC).", "HSE06 ground state, with core levels and field gradients, in VASP (169 atoms): 3,866 s on 16 vCPUs (AMD EPYC)."]}